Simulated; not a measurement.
{"formula": "RbBH4", "space_group": "F-43m", "property": "a first look at the mean thermal expansion and, from orthorhombic up, each axis's", "method": {"name": "quasi-harmonic phonons in a learned potential, starting from the crystal as relaxed in r²SCAN", "program": "the learned potential PET-OMat", "settings": {"potential": "PET-OMat"}, "run_in": "PET-OMat", "in_general": "The potential, not DFT, relaxes the crystal, whose phonons are calculated with it pulled and pushed. Grüneisen's relation gives the expansion, at the volume of 0 K. A potential's phonons can change erratically with strain. Which axis expands most is often wrong. The potential gives the forces and stresses. Our own scripts relax the crystal and take its compliance and force constants by finite differences, phonopy interpolates those, and the scripts sum over the modes.", "caveats": ["At room temperature it is cubic, with its BH₄ ions oriented at random. This is an ordered cubic model, in which they all have the same orientation."]}, "values": {"mean_linear_thermal_expansion_at_300_K_by_a_learned_potential_in_10⁻⁶/K": null, "mean_linear_thermal_expansion_from_300_to_1000_K_by_a_learned_potential_in_10⁻⁶/K": null, "mean_Grüneisen_parameter_at_300_K_by_a_learned_potential": null, "thermal_pressure_coefficient_at_300_K_by_a_learned_potential_in_MPa/K": null, "Reuss_bulk_modulus_at_300_K_by_a_learned_potential_in_GPa": null, "heat_capacity_at_constant_pressure_at_300_K_by_a_learned_potential_in_J/(K·mol_of_atoms)": null, "thermal_expansion_along_a_at_300_K_by_a_learned_potential_in_10⁻⁶/K": null, "thermal_expansion_along_b_at_300_K_by_a_learned_potential_in_10⁻⁶/K": null, "thermal_expansion_along_c_at_300_K_by_a_learned_potential_in_10⁻⁶/K": null}, "structure": {"cell": {"a": 6.932}, "sites": [["Rb", "4a", 0, 0, 0], ["B", "4b", 0.5, 0.5, 0.5], ["H", "16e", 0.398, 0.398, 0.398]], "relaxed_in": "r²SCAN", "starting_structure": "a calculated one from the Materials Project"}, "notes_on_the_results": {"notes": ["Thermal expansion, quasi-harmonic to first order, in the learned potential PET-OMat, which learned PBE. The potential itself relaxed the crystal, to 14.44 Å³ per atom, and every value here is for that structure, which DFT didn't relax. The expansion isn't settled, since some modes change so steeply with strain that the approximation fails by 300 K, as it does near a soft mode or in a very anharmonic crystal. Taken at face value it gives a mean linear coefficient of 82.2 × 10⁻⁶/K. The numbers that follow may be far off, and aren't counted as results. The phonons are on a dense mesh, with the crystal pulled and pushed a little. It leaves out electrons, spins, defects, melting and other changes of phase, and any anharmonicity beyond the modes' shift with strain.", "At 300 K the mean linear coefficient is 82.2 × 10⁻⁶/K. The mean coefficient is 54.3 at 100 K and 75.7 at 200 K. By 400 K its mean length has changed by over 1.7%, beyond which this first-order theory isn't trusted. At face value, and if the crystal stays solid, it gives an average of 88.2 from 300 to 1000 K, which isn't counted as a result. The modes and the stiffness are kept as at 0 K, so a real crystal's coefficient usually rises further when hot.", "At 300 K the coefficient is the mean Grüneisen parameter, 1.63, times the heat capacity, 1.39 J/(K cm³), over three times the bulk modulus, 9.2 GPa by Reuss's bound, all at the volume that zero-point motion gives at 0 K. The first two multiply to the thermal pressure coefficient, by which the pressure rises at fixed volume: 2.26 MPa/K.", "The lowest third of the modes, at 98 cm⁻¹ on average and with 50% of their kinetic energy on Rb, have a Grüneisen parameter of 1.60, and add 51.7 × 10⁻⁶/K to the mean coefficient. For the middle third (674 cm⁻¹, 92% on H) those are 1.79 and 30.4, and for the highest (1938 cm⁻¹, 95% on H) 0.14 and 0.2.", "Zero-point motion changes the static crystal's volume by +4.90%, and warming to 300 K by a further +5.34%. That takes the bulk modulus from the static crystal's 11.9 GPa to 6.3. The heat capacity at 300 K is 12.7 J/(K·mol of atoms) at constant volume, and 14.2 at constant pressure."]}, "run_times": {"this_calculation": ["The learned potential PET-OMat, relaxation (6 atoms): 8 s on 4 vCPUs (Intel Xeon).", "The learned potential PET-OMat, relaxation, and quasi-harmonic phonons in supercells (6-atom unit cell): 40 s on 4 vCPUs (Intel Xeon).", "Together these used 3.2 vCPU-minutes."]}}